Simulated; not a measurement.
{"formula": "LiF", "space_group": "Fm-3m", "property": "an error bar on a formation energy", "method": {"name": "BEEF-vdW's ensemble, starting from the crystal as relaxed in r²SCAN", "program": "VASP 6.6.1", "settings": {"compare": "elements"}, "run_in": "BEEF-vdW", "as_run": ["Energies in BEEF-vdW, by VASP. Each spread is one standard deviation over its ensemble of functionals, with the structures and densities held.", "The crystal was relaxed again in BEEF-vdW, and its volume grew by 7.4%."], "by_quantity": ["formation energy: BEEF-vdW, with its ensemble's spread"], "in_general": "The crystal, its elements and competing phases are relaxed in BEEF-vdW, a trained functional with an ensemble of variants (Wellendorff et al., 2012). Of our 124 nonmagnetic compounds, 65% had a measured enthalpy within one spread. BEEF-vdW's formation enthalpies were 0.18 eV per atom too shallow for insulators, 0.12 for carbides, nitrides and borides, and about right for intermetallics. The spread misses errors that all variants share, as in NiO. VASP gives the energies, their parts, forces and stresses, and ASE makes the ensemble's members from the parts. Our own scripts step the structures to their minima, take differences between phases, and work out the members' spread and shares."}, "notes": ["Energies in BEEF-vdW, by VASP. Each spread is one standard deviation over its ensemble of functionals, with the structures and densities held.", "It wasn't set against any competing phase."], "structure": {"cell": {"a": 3.99}, "sites": [["Li", "4a", 0, 0, 0], ["F", "4b", 0.5, 0.5, 0.5]], "relaxed_in": "r²SCAN", "starting_structure": "a measured one from the Crystallography Open Database"}, "values": {"formation_energy_in_BEEF-vdW_in_eV_per_atom": -3.071, "spread_of_the_formation_energy_over_BEEF-vdW's_ensemble_in_eV_per_atom": 0.243}, "notes_on_the_results": {"notes": ["The crystal was relaxed again in BEEF-vdW, and its volume grew by 7.4%.", "Formation energy: −3.071 eV per atom, with a spread of 0.243, from bcc Li (space group Im-3m) and F₂ molecules."], "on_the_method": {"uncertainty_of_the_calculation": {"formation energy": "0.24 eV per atom"}}}, "run_times": {"this_calculation": ["VASP, BEEF-vdW single point, 2 runs (2 atoms): 6 s (7×7×7 k-mesh, light settings) and 10 s (10×10×10 k-mesh) on 16 vCPUs (AMD EPYC).", "The learned potential PET-OMat, finite-difference Hessian to precondition DFT's relaxation (2 atoms): 6 s on 4 vCPUs (Intel Xeon).", "VASP, BEEF-vdW relaxation (2 atoms, 7×7×7 k-mesh, 4 steps): 23 s on 16 vCPUs (AMD EPYC).", "VASP, BEEF-vdW single point with its error ensemble, 3 runs: from 11 s (1 atom, 18×18×18 k-mesh) to 3.0 min (2 atoms, 1 k-point) on 16 vCPUs, summing to 3.4 min.", "Together these used 65 vCPU-minutes."]}}